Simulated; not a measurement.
{"material": "amorphous Hf₇₉Ta₁₁Al₁₀ oxide", "family": "amorphous high-κ oxides", "design": {"base": "Hf", "second": "Ta", "second_percent": 11, "third": "Al", "third_percent": 10, "fourth": null, "fourth_percent": 0, "nitrogen": 0}, "nominal_atomic_percent": {"Al": 3.33, "Hf": 26.29, "O": 66.72, "Ta": 3.66}, "method": "One cell of this glass, which learned potentials quenched from the melt and DFT then relaxed. One cell's values scatter about the glass's. Springs kept the hot anions from pairing. So fast a quench leaves more disorder than a real glass has, and the composition may really crystallise or unmix. VASP then calculated the cells in r²SCAN+rVV10 at one k-point, without spin. A cell counts as relaxed if no force is over 0.15 eV/Å. A learned potential proposes how the ions follow a strain or a field, and directions in which it slides are pinned. That can leave one cell's modulus a fifth too high. The moduli are Voigt's averages, an upper bound. Neighbours are counted within 1.32 times the cation's usual distance to its three nearest anions, and their means are over the cations. The mean bond length averages each kind of bond's median. The formation energy is from the elements' crystals and molecules, whose runs had their own cutoff and k-meshes, with no correction. The electrons' responses are plain r²SCAN's. The spectrum is of independent electrons on a finer mesh, with the empty bands raised by HSE06's shift. Tauc's line is fitted where α is 30,000 to 200,000 per cm, and no gap is given where it ends well below the cells' lowest transitions. The index is at 633 nm, from ε∞ in a finite field, with that spectrum's dispersion.", "check_against_measurements": {"summary": "Against measurements on dense films and bulk glasses of oxides and oxynitrides, this method's mean error, and its root-mean-square error in a change, were: density 1% low and 5% (45 cases); Young's modulus 18% low and 21% (29 cases); index 1% high and 3% (34 cases); dielectric constant κ 3% low and 37% (76 cases); Tauc gap 13% low and 23% (31 cases, and 1 with no value). Over amorphous materials of all sorts, they were 1% high and 2% for 50 bond lengths, and 1% high and 13% for 53 coordination numbers. No formation energy or thermal conductivity was compared.", "properties": {"density": {"bar": "met", "least_change_taken_as_resolved": "12%"}, "Young's modulus": {"bar": "missed, with an error in a change of 21% (23% among films), against a bar of 11% and 64% for predicting no change", "least_change_taken_as_resolved": "26%"}, "refractive index": {"bar": "missed, with an error in a change of 4.1% among films, against a bar of 3.5% and 19% for predicting no change", "least_change_taken_as_resolved": "7%"}, "dielectric constant κ": {"bar": "missed, with an error in a change of 37% (45% among films), against a bar of 15% and 90% for predicting no change", "least_change_taken_as_resolved": "57%"}, "Tauc gap": {"bar": "missed, with an error in a change of 23%, against a bar of 9% and 39% for predicting no change", "least_change_taken_as_resolved": "26%"}, "mean bond length": {"bar": "missed, with an error in a change of 2.7% among films, against a bar of 2% and 22% for predicting no change", "least_change_taken_as_resolved": "4%"}, "mean coordination number": {"bar": "missed, with an error in a change of 13% (15% among films), against a bar of 10% and 69% for predicting no change", "least_change_taken_as_resolved": "17%"}}}, "atoms_in_the_cell": {"Al": 3, "Hf": 27, "O": 66, "Ta": 3}, "density_g_per_cm3": 8.692, "youngs_modulus_gpa": 111.565, "mean_coordination": 6.182, "mean_bond_length_angstrom": 2.065, "formation_energy_ev_per_atom": -3.59, "static_dielectric_constant": 18.217, "refractive_index": 2.05, "tauc_gap_ev": 5.369, "bulk_modulus_gpa": 120.127, "shear_modulus_gpa": 41.467, "electronic_dielectric_constant": 4.082, "hse06_gap_between_levels_at_gamma_ev": 5.336, "failures": [], "structure_from_the_learned_potential": {"cubic_cell_side_angstrom": 10.768, "positions_angstrom": {"Al": [[1.751, 0.793, 6.135], [8.187, 7.407, 7.219], [8.036, 4.822, 6.697]], "Hf": [[3.743, 0.355, 8.642], [6.425, 0.503, 3.035], [5.729, 4.29, 3.855], [2.72, 4.307, 10.254], [10.712, 5.357, 2.281], [9.571, 6.084, 9.787], [6.9, 6.058, 1.305], [10.262, 3.396, 4.693], [8.357, 8.894, 1.189], [4.605, 9.075, 1.004], [1.022, 8.28, 1.45], [0.545, 3.077, 7.9], [6.17, 3.423, 9.26], [3.918, 8.683, 6.372], [3.413, 5.397, 7.195], [8.253, 2.757, 1.396], [0.213, 6.169, 6.31], [5.896, 6.646, 9.013], [9.047, 7.607, 4.173], [1.146, 2.586, 1.678], [1.974, 7.842, 9.177], [2.735, 0.204, 3.559], [4.268, 1.794, 0.801], [6.805, 9.86, 6.675], [7.083, 2.178, 5.841], [10.182, 0.169, 2.544], [2.699, 3.476, 4.705]], "O": [[4.886, 1.901, 9.346], [3.696, 4.567, 3.3], [3.041, 1.546, 5.079], [7.155, 0.974, 7.691], [7.805, 5.9, 8.206], [0.787, 9.269, 8.264], [8.887, 2.114, 5.233], [0.903, 2.499, 5.933], [1.74, 4.862, 5.889], [0.177, 10.762, 5.929], [4.319, 4.241, 5.716], [3.057, 6.145, 9.555], [7.87, 2.463, 10.14], [5.63, 8.74, 5.5], [7.753, 7.292, 2.628], [8.138, 10.445, 10.484], [3.792, 8.339, 2.663], [8.483, 8.778, 5.946], [1.321, 9.814, 2.713], [3.398, 6.971, 5.093], [2.634, 8.538, 0.264], [8.326, 6.38, 5.781], [8.944, 10.078, 7.938], [10.236, 5.61, 4.32], [7.033, 4.236, 2.259], [0.031, 7.966, 5.402], [1.846, 6.871, 7.342], [7.159, 4.228, 5.226], [9.846, 4.311, 6.583], [8.121, 7.367, 10.704], [6.664, 5.095, 10.314], [5.419, 6.179, 2.822], [2.294, 2.249, 10.765], [9.887, 7.263, 7.821], [7.271, 3.42, 7.543], [1.194, 4.463, 0.857], [2.422, 3.826, 8.308], [4.617, 7.02, 7.453], [2.989, 2.027, 2.448], [2.133, 1.145, 7.816], [8.314, 1.133, 2.604], [4.878, 10.552, 7.131], [0.362, 7.202, 10.444], [4.447, 3.778, 0.284], [6.516, 9.62, 1.727], [9.648, 3.56, 2.728], [5.474, 7.434, 0.14], [4.446, 0.038, 2.502], [10.15, 1.7, 8.722], [9.179, 5.121, 0.787], [1.175, 3.91, 3.405], [5.035, 4.81, 8.387], [4.136, 10.693, 10.655], [10.702, 4.677, 8.957], [1.831, 6.547, 2.435], [0.737, 1.371, 3.451], [6.202, 1.848, 1.445], [8.969, 9.47, 3.258], [10.239, 1.647, 1.053], [3.376, 9.101, 8.428], [10.204, 7.323, 2.359], [6.913, 0.274, 5.024], [6.856, 8.252, 8.056], [2.628, 9.959, 5.382], [5.816, 2.303, 4.093], [10.271, 9.607, 0.964]], "Ta": [[3.552, 6.592, 3.309], [8.513, 0.83, 9.097], [10.359, 9.327, 6.883]]}}, "structure_relaxed_by_dft": {"cubic_cell_side_angstrom": 10.748, "positions_angstrom": {"Al": [[1.748, 0.778, 6.117], [8.154, 7.396, 7.206], [8.024, 4.804, 6.69]], "Hf": [[3.725, 0.355, 8.637], [6.441, 0.491, 3.027], [5.713, 4.288, 3.832], [2.756, 4.306, 10.236], [10.697, 5.346, 2.258], [9.541, 6.083, 9.744], [6.881, 6.047, 1.298], [10.242, 3.385, 4.668], [8.353, 8.87, 1.187], [4.599, 9.06, 1.028], [1.022, 8.277, 1.452], [0.563, 3.068, 7.861], [6.156, 3.417, 9.248], [3.911, 8.666, 6.375], [3.407, 5.369, 7.151], [8.239, 2.757, 1.385], [0.193, 6.141, 6.309], [5.855, 6.634, 9.005], [9.036, 7.584, 4.163], [1.156, 2.58, 1.658], [1.975, 7.818, 9.179], [2.745, 0.184, 3.549], [4.28, 1.779, 0.806], [6.796, 9.857, 6.673], [7.04, 2.186, 5.826], [10.162, 0.179, 2.546], [2.675, 3.446, 4.686]], "O": [[4.855, 1.908, 9.339], [3.681, 4.583, 3.308], [3.05, 1.519, 5.067], [7.122, 0.981, 7.688], [7.776, 5.889, 8.181], [0.784, 9.245, 8.255], [8.849, 2.125, 5.221], [0.915, 2.486, 5.898], [1.711, 4.83, 5.871], [0.168, 10.744, 5.906], [4.301, 4.192, 5.698], [3.107, 6.157, 9.584], [7.864, 2.473, 10.111], [5.627, 8.712, 5.503], [7.745, 7.255, 2.633], [8.123, 10.432, 10.477], [3.759, 8.365, 2.7], [8.46, 8.751, 5.934], [1.305, 9.809, 2.713], [3.374, 6.943, 5.114], [2.635, 8.548, 0.271], [8.362, 6.355, 5.78], [8.907, 10.06, 7.917], [10.227, 5.593, 4.301], [7.02, 4.228, 2.25], [0.042, 7.946, 5.4], [1.827, 6.814, 7.371], [7.112, 4.247, 5.227], [9.822, 4.283, 6.565], [8.101, 7.346, 10.68], [6.654, 5.091, 10.28], [5.395, 6.183, 2.798], [2.318, 2.242, 10.734], [9.851, 7.261, 7.818], [7.253, 3.414, 7.529], [1.211, 4.455, 0.835], [2.422, 3.845, 8.291], [4.595, 6.996, 7.434], [2.988, 2.022, 2.45], [2.116, 1.156, 7.798], [8.313, 1.148, 2.615], [4.866, 10.535, 7.128], [0.358, 7.196, 10.429], [4.473, 3.772, 0.312], [6.519, 9.584, 1.741], [9.638, 3.553, 2.709], [5.464, 7.426, 0.158], [4.457, 0.059, 2.479], [10.127, 1.707, 8.68], [9.165, 5.106, 0.774], [1.179, 3.908, 3.372], [5.006, 4.786, 8.368], [4.168, 10.659, 10.632], [10.673, 4.675, 8.914], [1.826, 6.542, 2.42], [0.743, 1.384, 3.445], [6.222, 1.839, 1.425], [8.944, 9.453, 3.258], [10.225, 1.642, 1.041], [3.361, 9.084, 8.415], [10.187, 7.32, 2.354], [6.89, 0.277, 5.018], [6.823, 8.234, 8.046], [2.61, 9.925, 5.374], [5.81, 2.302, 4.059], [10.254, 9.597, 0.966]], "Ta": [[3.533, 6.588, 3.314], [8.496, 0.839, 9.081], [10.336, 9.303, 6.87]]}}, "run_times": ["melt and quench on the learned potential PET-MAD-S 1.6 (with VASP's single points, to correct its pressure), 6 runs (99 to 102 atoms): 3,009 to 6,540 s each on 4 vCPUs (Intel Xeon).", "r²SCAN+rVV10 relaxation in VASP, 6 runs (99 to 102 atoms): 423 to 1,664 s each on 16 vCPUs (AMD EPYC).", "r²SCAN response to a field in VASP, 4 runs (99 to 102 atoms): 1,259 to 1,919 s each on 16 vCPUs (AMD EPYC, Intel Xeon).", "r²SCAN+rVV10 force constants in VASP, 4 runs (99 to 102 atoms): 581 to 1,580 s each on 16 vCPUs (AMD EPYC, Intel Xeon).", "r²SCAN+rVV10 elastic constants in VASP, 6 runs (99 to 102 atoms): 633 to 1,279 s each on 16 vCPUs (AMD EPYC, Intel Xeon).", "HSE06 levels in VASP, 4 runs (99 to 102 atoms): 184 to 438 s each on 16 vCPUs (AMD EPYC).", "r²SCAN optical spectrum in VASP, 4 runs (99 to 102 atoms): 506 to 1,109 s each on 16 vCPUs (AMD EPYC, Intel Xeon)."]}